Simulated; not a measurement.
{"formula": "Co6Pt12Cu", "space_group": "R-3", "property": "Bader charges", "method": {"name": "r²SCAN, with Bader's analysis of the density", "program": "our DFT code", "known_error": "In our tests on over 100 crystals, our DFT code's and VASP's mean charges of an element differed by 0.01 e in the median, and by about 0.3 e at most, in perchlorates, where our DFT code's match a calculation with all the electrons."}, "notes": ["Sites are numbered by element in the order of the structure's list, and are given only where an element's atoms differ by 0.05 e or more.", "A Bader charge is not an oxidation state: in a salt it's usually smaller, and in an alloy it also counts how the atoms share the space.", "Our own script averages the atoms' charges, and gives any maximum of the density on a bond between two like atoms of a non-metal or metalloid to those atoms.", "Electrons between the atoms, as in an electride, count as an atom's unless the density has a maximum there.", "The values leave out spin–orbit coupling.", "The remaining notes are on the crystal's structure and ground state.", "r²SCAN puts the magnetic metals Cr, Fe and Co too low in energy beside many of their compounds, so one that has been made can seem unstable, most of all where that element is among its competing phases.", "r²SCAN can give a metal moments that are too large, or that the real one lacks, and can choose the wrong order."], "structure": {"cell": {"a": 11.791, "c": 6.626}, "sites": [["Co", "18f", 0.0343, 0.2838, 0.3327], ["Pt", "18f", 0.0124, 0.1413, 0.6638], ["Pt", "18f", 0.0663, 0.5587, 0.6702], ["Cu", "3a", 0, 0, 0]], "relaxed_in": "r²SCAN", "starting_structure": "a calculated one from the Alexandria database"}, "values": {"mean_charges_e": {"Co": 0.62, "Pt": -0.35, "Cu": 0.45}, "charges_of_unlike_sites_e": {"Pt1": -0.3, "Pt2": -0.39}, "mean_basin_volumes_Å3": {"Co": 10.0, "Pt": 16.3, "Cu": 10.1}}, "ground_state": {"method": "r²SCAN", "program": "our DFT code", "energy_above_hull_meV_per_atom": 53, "magnetic_order": "ferromagnetic"}, "run_times": {"this_property": ["Our DFT code, r²SCAN single point with Bader charges (19 atoms, 392 k-points, spin-polarised): 4.6 min on 16 vCPUs (Intel Xeon)."]}}